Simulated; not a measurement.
{"formula": "Ni6SbAs", "space_group": "P4/mmm", "property": "Mössbauer parameters", "of": {"nucleus": "121Sb"}, "method": {"name": "r²SCAN", "program": "dft", "known_error": "In our tests its isomer shifts missed 16 measured ones by 0.5 mm/s on average, and its quadrupole couplings missed 83 measured ones of various elements, three of them Sb's, by 10% in the median."}, "notes": ["The parameters are for atoms at rest. Velocities are for the γ ray of 37.13 keV. The coupling is eQVzz, for the ground level's tabulated quadrupole moment Q of −543 mb (Stone, IAEA, INDC(NDS)-0833, 2021).", "The hyperfine field rests on the calculated magnetic order, leaves out its orbital and dipolar parts, and isn't given as a value. At Sb in Pd₂MnSb it was 15% too large (Phys. Rev. C 13, OSTI 7362589).", "The isomer shift is against InSb, from the density at the nucleus by a straight line that is fitted to the measured shifts of 16 sites. In our tests that line put InSb itself at +0.47 mm/s, and not at zero. How well it ranks similar crystals hasn't been tested.", "Spin–orbit coupling is left out, which can move the gradients at and beside Sb. In our tests it moved some heavy elements' by next to nothing, and Bi's in Bi₂Se₃ by over half.", "The gradients are those of the magnetic state, whose order, uneven filling of the orbitals or slight distortion can give a site a gradient or an asymmetry that the structure's symmetry forbids."], "caution": "The crystal's structure or ground state is in some doubt; see the notes after the results.", "values": {"sites": {"Sb": {"isomer_shift_mm_per_s": 2.91, "quadrupole_coupling_mm_per_s": -0.46, "Vzz_1e21_V_per_m2": 1.06, "asymmetry": 0, "Vzz_axis": "along c", "contact_hyperfine_field_T": null}}}, "structure": {"cell": {"a": 3.639, "c": 7.213}, "sites": [["Ni", "1a", 0, 0, 0], ["Ni", "1b", 0, 0, 0.5], ["Ni", "4i", 0, 0.5, 0.2618], ["Sb", "1c", 0.5, 0.5, 0], ["As", "1d", 0.5, 0.5, 0.5]], "relaxed_in": "r²SCAN", "starting_structure": "a calculated one from the Alexandria database"}, "ground_state": {"method": "r²SCAN", "program": "dft", "energy_above_hull_meV_per_atom": 68, "magnetic_order": "ferromagnetic", "kind_of_order_is_decided_in_this_method": false}, "notes_on_the_results": {"notes": ["At Sb the calculation gives a contact hyperfine field of +5.4 T, counted as positive along the crystal's net spin moment.", "By Löwdin's projections, Sb's valence shell holds 1.61 s and 3.59 p electrons, of which the p orbital along the axis of Vzz holds 1.20 electrons, and the two across it 1.20 each on average. These counts move charge from anions to cations, so they compare only between sites with like neighbours, and to about 0.03 electron. In our tests an imbalance of under 0.2 electron followed the gradient poorly. In a few test crystals an s electron was worth about −19 mm/s of shift, and a p electron +1.", "The remaining notes are on the crystal's structure and ground state.", "The magnetic order is undecided, since the lowest states are too close to rank with confidence. DFT often gives a metal weak moments that the real one lacks, so this one's may not be real."]}, "run_times": {"this_property": ["r²SCAN single point with electric field gradients, 2 runs (8 atoms, spin-polarised): 2.6 min (1,960 k-points) and 3.8 min (3,872 k-points) on 16 vCPUs.", "r²SCAN single point (8 atoms, 968 k-points, spin-polarised): 3.7 min on 4 vCPUs (Intel Xeon).", "Together these used 2.0 vCPU-hours."]}}